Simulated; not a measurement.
{"material": "amorphous SiO₂/largely crystalline HfO₂ with an oxide layer of 50% Ge and 50% Pm", "family": "dipole layers between amorphous silica and largely crystalline hafnia", "design": {"dopant": "Pm", "codopant": "Ge", "share": 50}, "added_cations_1e14_per_cm2": {"Ge": 3.63, "Pm": 3.63}, "method": "Learned potentials made this structure. NEP89 quenched the two films, and PET-MAD relaxed them, and then, with every mass set to 25 u, melted the middle of the stack at 5000 K, held it at 3200 K for 4.5 ps, cooled it to 1400 K in 9 ps and then to 100 K, and relaxed it. r²SCAN in our DFT code at 500 eV (PAW, Γ point, dipole correction) then relaxed it for up to 12 steps, towards 0.12 eV/Å. Atoms tagged 0 stayed where the potentials put them, and those tagged 2 moved as one body. The undoped stacks' and crystalline oxides' values were calculated beforehand in our DFT code, with the same PAW files. A threshold shift is the vacuum step of a blank, which is the same stack with a layer of HfO₂, less this stack's. The learned potential is poor for open 4f shells, so it melted La in place of Pm, and only the DFT relaxation tells the two apart. There Pm is trivalent, with its 4f electrons held in the core, so their levels are left out of the gap.", "check_against_measurements": "This method missed its check: for six elements, differences between mean shifts were 0.32 V off, where 0.25 was allowed and predicting no change gives 0.44. That supports a large change's direction, and not its size. The other quantities are unchecked. No measured shift was compared for Ge. No measured shift was compared for Pm.", "limits": "There is no silicon channel, gate metal or fixed charge, and the layer was put at the interface by hand. The potentials have no explicit long-range electrostatics. PET-MAD's energies favour large dipoles more than r²SCAN's do, so it probably exaggerates differences between layers. The slab's free faces can set its gap. The melt's height is fixed by an assumed volume for each oxide, which the added thickness mostly repeats.", "note": "This is one small glass. Its step scatters from glass to glass by 0.6 to 1.2 V, depending on the layer, so only the mean of many is a prediction. A state's shares are as our DFT code divides it among the atoms, and another division would give other shares.", "caution": "Some of these results are doubtful; see the notes after them.", "zero_of_the_shifts": "The blank only adds HfO₂ to HfO₂, which should shift nothing, yet its vacuum step lies 0.26 ± 0.05 V from that of the stack with no layer, for an unknown cause. So the zero of these shifts is unsure by about that much, and those from the blank were mostly more negative than the measured ones. This layer's mean shift is negative from the blank and positive from the stack with no layer, so the calculation doesn't show which way it moves a threshold.", "threshold_shift_of_all_cells_V": {"mean": -0.233, "standard_error": 0.072, "cells": 126, "mean_from_the_stack_with_no_layer": 0.036}, "r2SCAN": {"vacuum_step_hafnia_less_silica_eV": -2.384, "slab_gap_eV": 3.49, "highest_filled_state_shares": {"O": 0.95, "Si": 0.04, "Hf": 0.01, "Pm": 0.01, "Ge": 0.0}, "lowest_empty_state_shares": {"O": 0.41, "Si": 0.0, "Hf": 0.59, "Pm": 0.0, "Ge": 0.0}, "threshold_shift_V": 0.709, "largest_force_left_eV_per_angstrom": 0.201, "dopants": {"Ge": {"effective_coordination_number": 4.11, "oxygen_bond_angstrom": 1.776, "share_of_its_oxygens_on_Si": 0.19, "share_of_its_oxygens_on_Hf": 0.56}, "Pm": {"effective_coordination_number": 5.2, "oxygen_bond_angstrom": 2.369, "share_of_its_oxygens_on_Si": 0.47, "share_of_its_oxygens_on_Hf": 0.47}}, "Si_O_Si_bridges": 42, "oxygens_on_one_Si": 12, "O_O_bonds": 0}, "structure_from_the_learned_potentials": {"cell_angstrom": [10.5, 10.5, 30.0], "elements": "O O O Si O O O Si Si Si O O O O Si O O O O O O O O O O Si Si O O O Si Si O Si O O Si O O O Si Si Si O Si O O Si O O O O O O O O Si O Si O O Si Si O Si O Si Si O Si O O O Hf O O Hf O O Hf O O O Hf O O Hf Hf Hf O O Hf Hf O O O Hf Hf O O O O O O O Hf O Hf Hf Hf O O O O O O O Hf O O Hf O O Hf O Hf O O O Hf Hf O Hf O O O O O O O O Hf Hf O O O O O O O Pm O Pm O O O Ge O Ge O Pm O O Ge Ge Pm", "tags": "1001110110101101100000101001101011100010000010100111001000101100001101112212211111121222211122112122221221111212122211112211211111112121122221211111111111111111111111", "positions_angstrom": [[8.927, 1.584, 13.341], [8.244, 7.063, 5.491], [1.873, 1.411, 7.31], [2.244, 4.383, 11.003], [2.14, 4.402, 12.624], [2.174, 5.929, 10.432], [1.326, 9.439, 7.58], [8.024, 6.548, 11.408], [10.186, 2.868, 9.89], [7.905, 9.722, 8.787], [0.37, 0.774, 15.118], [9.821, 8.393, 6.77], [7.315, 7.967, 11.783], [5.969, 3.104, 16.968], [4.308, 3.884, 6.7], [0.813, 0.664, 11.896], [6.045, 2.956, 10.237], [9.495, 9.501, 9.116], [7.973, 9.884, 5.576], [5.726, 4.216, 5.976], [7.394, 2.097, 5.844], [3.8, 10.243, 7.805], [4.156, 6.217, 12.8], [7.485, 3.846, 7.893], [7.75, 6.054, 9.857], [7.238, 3.66, 6.28], [0.405, 1.994, 7.06], [1.155, 3.344, 10.392], [9.621, 6.652, 11.845], [1.698, 5.361, 8.047], [4.018, 0.307, 13.662], [2.68, 9.256, 8.427], [3.744, 3.881, 10.792], [1.834, 9.944, 11.522], [9.34, 1.934, 10.901], [7.784, 0.582, 7.906], [1.443, 4.853, 6.516], [3.001, 4.612, 6.005], [3.084, 5.274, 15.002], [8.394, 4.509, 5.502], [8.338, 4.94, 8.751], [3.43, 1.327, 7.7], [1.965, 6.646, 8.986], [0.536, 7.417, 9.043], [7.434, 9.588, 11.641], [4.382, 4.26, 8.304], [9.328, 4.205, 9.772], [0.031, 8.687, 8.172], [7.431, 8.528, 7.748], [2.327, 9.737, 9.972], [3.168, 10.269, 12.395], [6.544, 0.04, 12.532], [0.649, 3.451, 6.423], [0.347, 5.81, 5.713], [7.017, 9.859, 10.083], [4.195, 2.248, 6.613], [9.213, 5.822, 6.028], [9.158, 5.789, 7.655], [1.743, 0.72, 15.892], [9.852, 1.128, 6.18], [4.707, 9.439, 14.27], [2.745, 5.659, 13.48], [8.248, 0.815, 6.352], [3.086, 7.684, 8.367], [8.273, 8.459, 6.333], [10.147, 2.132, 8.455], [0.246, 7.478, 12.751], [4.615, 3.242, 9.597], [3.798, 1.894, 9.172], [9.707, 0.881, 12.116], [1.008, 8.605, 11.88], [7.145, 5.532, 12.371], [9.147, 0.974, 22.233], [5.223, 9.81, 22.934], [7.504, 2.615, 19.689], [3.949, 2.668, 24.131], [5.422, 6.131, 22.621], [2.703, 2.486, 20.21], [7.713, 9.57, 19.902], [3.346, 4.427, 20.115], [5.716, 4.183, 14.058], [10.105, 5.681, 20.573], [4.345, 6.133, 17.488], [2.842, 7.693, 23.877], [10.204, 10.091, 20.183], [1.055, 4.344, 22.438], [5.316, 2.598, 22.591], [7.776, 0.931, 23.769], [0.385, 6.34, 22.421], [7.205, 0.776, 18.014], [4.974, 1.106, 19.093], [8.739, 0.872, 19.534], [2.602, 4.347, 23.74], [3.403, 9.648, 24.326], [8.932, 3.796, 22.024], [7.176, 6.857, 21.599], [10.484, 2.542, 22.698], [3.345, 0.44, 20.157], [6.022, 8.079, 23.422], [6.871, 5.918, 24.118], [3.809, 4.251, 22.095], [6.337, 4.316, 22.214], [4.762, 6.13, 20.338], [8.736, 9.452, 23.731], [1.148, 8.288, 22.968], [0.756, 6.075, 18.852], [9.984, 4.319, 18.268], [5.946, 9.649, 18.701], [8.914, 4.103, 20.048], [7.998, 7.552, 23.292], [9.78, 9.337, 17.04], [9.145, 2.601, 24.25], [5.578, 9.029, 16.698], [1.472, 2.677, 24.303], [1.573, 6.102, 24.182], [1.126, 0.685, 22.762], [5.136, 3.817, 19.327], [8.224, 7.533, 19.967], [7.813, 9.236, 15.144], [1.961, 7.674, 18.4], [10.234, 9.781, 22.169], [3.876, 7.721, 22.219], [4.978, 9.49, 20.757], [9.24, 7.878, 15.865], [6.16, 10.488, 24.509], [5.821, 5.729, 18.639], [9.924, 1.358, 18.023], [0.193, 6.262, 16.676], [7.768, 5.535, 19.253], [3.428, 7.905, 20.154], [1.124, 2.466, 18.631], [9.962, 7.68, 18.981], [7.909, 4.244, 23.616], [8.149, 6.24, 16.468], [6.44, 0.87, 22.204], [2.122, 6.214, 20.559], [10.278, 2.489, 20.33], [6.67, 2.683, 24.099], [9.301, 5.977, 23.628], [3.826, 0.872, 22.255], [4.028, 5.959, 24.14], [0.728, 9.373, 18.428], [2.702, 1.067, 23.902], [1.799, 0.585, 18.899], [2.002, 4.398, 18.604], [3.938, 9.169, 18.613], [1.894, 9.778, 16.672], [4.844, 1.688, 13.578], [6.484, 7.659, 18.843], [9.017, 9.935, 11.842], [8.832, 1.249, 15.732], [1.531, 6.714, 13.406], [3.418, 7.87, 16.435], [9.177, 3.567, 15.747], [9.99, 7.959, 14.09], [3.022, 0.816, 14.88], [5.752, 5.813, 13.469], [9.442, 7.894, 21.765], [6.152, 8.803, 15.047], [5.979, 7.072, 14.701], [6.708, 2.452, 12.346], [1.992, 2.111, 16.776], [2.188, 9.321, 20.692], [6.108, 2.346, 18.514], [9.399, 4.984, 16.63], [4.122, 3.23, 15.457]]}, "structure_after_r2SCAN": {"cell_angstrom": [10.5, 10.5, 30.0], "elements": "O O O Si O O O Si Si Si O O O O Si O O O O O O O O O O Si Si O O O Si Si O Si O O Si O O O Si Si Si O Si O O Si O O O O O O O O Si O Si O O Si Si O Si O Si Si O Si O O O Hf O O Hf O O Hf O O O Hf O O Hf Hf Hf O O Hf Hf O O O Hf Hf O O O O O O O Hf O Hf Hf Hf O O O O O O O Hf O O Hf O O Hf O Hf O O O Hf Hf O Hf O O O O O O O O Hf Hf O O O O O O O Pm O Pm O O O Ge O Ge O Pm O O Ge Ge Pm", "tags": "1001110110101101100000101001101011100010000010100111001000101100001101112212211111121222211122112122221221111212122211112211211111112121122221211111111111111111111111", "positions_angstrom": [[8.767, 1.505, 13.263], [8.244, 7.063, 5.491], [1.873, 1.411, 7.31], [2.203, 4.359, 10.984], [2.061, 4.346, 12.616], [2.132, 5.912, 10.437], [1.326, 9.439, 7.58], [7.975, 6.478, 11.396], [10.154, 2.856, 9.885], [7.905, 9.722, 8.787], [0.272, 0.468, 14.812], [9.821, 8.393, 6.77], [7.27, 7.893, 11.791], [5.5, 2.817, 16.709], [4.308, 3.884, 6.7], [0.728, 0.617, 11.861], [6.016, 2.942, 10.285], [9.495, 9.501, 9.116], [7.973, 9.884, 5.576], [5.726, 4.216, 5.976], [7.394, 2.097, 5.844], [3.8, 10.243, 7.805], [4.068, 6.126, 12.683], [7.485, 3.846, 7.893], [7.707, 6.034, 9.839], [7.238, 3.66, 6.28], [0.405, 1.994, 7.06], [1.128, 3.304, 10.392], [9.573, 6.553, 11.834], [1.698, 5.361, 8.047], [3.956, 0.113, 13.536], [2.68, 9.256, 8.427], [3.707, 3.875, 10.786], [1.709, 9.874, 11.476], [9.286, 1.907, 10.866], [7.784, 0.582, 7.906], [1.443, 4.853, 6.516], [3.001, 4.612, 6.005], [3.08, 5.223, 14.959], [8.394, 4.509, 5.502], [8.338, 4.94, 8.751], [3.43, 1.327, 7.7], [1.965, 6.646, 8.986], [0.536, 7.417, 9.043], [7.379, 9.51, 11.624], [4.382, 4.26, 8.304], [9.33, 4.214, 9.774], [0.031, 8.687, 8.172], [7.431, 8.528, 7.748], [2.233, 9.701, 9.948], [3.075, 10.143, 12.291], [6.472, -0.051, 12.514], [0.649, 3.451, 6.423], [0.347, 5.81, 5.713], [6.988, 9.801, 10.069], [4.195, 2.248, 6.613], [9.213, 5.822, 6.028], [9.158, 5.789, 7.655], [1.602, 0.417, 15.659], [9.852, 1.128, 6.18], [4.602, 9.209, 14.071], [2.69, 5.609, 13.438], [8.248, 0.815, 6.352], [3.086, 7.684, 8.367], [8.273, 8.459, 6.333], [10.147, 2.132, 8.455], [0.169, 7.392, 12.752], [4.605, 3.243, 9.607], [3.798, 1.894, 9.172], [9.62, 0.836, 12.064], [0.883, 8.549, 11.886], [7.107, 5.436, 12.342], [8.832, 0.565, 21.932], [4.908, 9.402, 22.633], [7.218, 2.263, 19.36], [3.635, 2.259, 23.83], [5.108, 5.723, 22.32], [2.417, 2.117, 19.916], [7.442, 9.217, 19.584], [3.06, 4.048, 19.811], [5.529, 3.952, 13.824], [9.836, 5.31, 20.257], [3.828, 6.11, 17.818], [2.528, 7.285, 23.577], [9.91, 9.709, 19.89], [0.74, 3.935, 22.137], [5.002, 2.189, 22.29], [7.462, 0.523, 23.468], [0.07, 5.932, 22.12], [6.884, 0.452, 17.69], [4.721, 0.742, 18.911], [8.47, 0.52, 19.207], [2.288, 3.938, 23.44], [3.089, 9.24, 24.025], [8.636, 3.409, 21.737], [6.89, 6.477, 21.31], [10.17, 2.134, 22.397], [3.035, -0.001, 19.859], [5.707, 7.671, 23.122], [6.556, 5.51, 23.818], [3.494, 3.842, 21.794], [6.022, 3.908, 21.913], [4.578, 5.693, 20.188], [8.422, 9.044, 23.43], [0.834, 7.88, 22.667], [0.467, 5.682, 18.507], [9.674, 3.935, 18.0], [5.669, 9.312, 18.454], [8.622, 3.727, 19.773], [7.683, 7.144, 22.992], [9.556, 9.101, 16.813], [8.831, 2.192, 23.95], [5.286, 8.684, 16.506], [1.157, 2.268, 24.002], [1.258, 5.694, 23.881], [0.812, 0.276, 22.462], [4.861, 3.453, 19.066], [7.932, 7.16, 19.676], [7.622, 8.94, 15.051], [1.603, 7.3, 17.997], [9.919, 9.373, 21.869], [3.562, 7.312, 21.919], [4.685, 9.056, 20.465], [9.021, 7.508, 15.819], [5.846, 10.08, 24.208], [5.544, 5.352, 18.378], [9.633, 1.07, 17.716], [-0.145, 5.785, 16.342], [7.44, 5.157, 19.056], [3.239, 7.41, 19.756], [0.847, 2.125, 18.362], [9.59, 7.261, 18.544], [7.594, 3.836, 23.315], [7.805, 5.858, 16.345], [6.125, 0.461, 21.904], [1.86, 5.828, 20.198], [9.968, 2.089, 20.059], [6.356, 2.275, 23.798], [8.986, 5.568, 23.328], [3.512, 0.463, 21.954], [3.713, 5.551, 23.839], [0.521, 9.01, 18.201], [2.387, 0.659, 23.601], [1.491, 0.24, 18.628], [1.71, 4.024, 18.295], [3.626, 8.886, 18.336], [1.716, 9.458, 16.407], [4.723, 1.53, 13.453], [6.177, 7.288, 18.608], [8.955, 9.872, 11.816], [8.736, 0.758, 15.504], [1.504, 6.696, 13.419], [3.173, 7.614, 16.256], [8.664, 3.106, 15.57], [9.866, 7.764, 14.105], [2.971, 0.599, 14.774], [5.635, 5.606, 13.324], [9.146, 7.498, 21.452], [5.97, 8.509, 14.9], [5.808, 6.781, 14.637], [6.617, 2.301, 12.338], [1.769, 1.807, 16.551], [1.887, 8.83, 20.262], [5.793, 1.985, 18.216], [9.008, 4.549, 16.368], [3.882, 2.968, 15.118]]}, "notes_on_the_results": {"known_limit": "Where our DFT code holds a lanthanide's 4f shell in the core, it uses pslibrary's PAW files with an added f projector. That projector was set by agreement with VASP, so a repeat in VASP isn't wholly independent. "}, "run_times": ["melt and quench of 2 cells with the learned potential PET-MAD, 64 runs (166 atoms): 2,229 to 7,440 s each on 4 vCPUs (AMD EPYC, Intel Xeon).", "r²SCAN relaxation in our DFT code, 127 runs (166 atoms): 146 to 2,264 s each on 16 vCPUs (AMD EPYC, Intel Xeon).", "HSE06 single point in our DFT code, 4 runs (166 atoms): 524 to 1,050 s each on 16 vCPUs (AMD EPYC, Intel Xeon)."]}